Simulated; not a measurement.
{"what": "Decomposition of Al(CH3)I2 in the gas", "formula": "AlCH3I2", "about": "The first step by which one uncharged molecule falls into two, in the gas, which competes with atomic layer deposition. Routes of several steps, chains of radicals, reactions between molecules and those on surfaces weren't searched, and any of them can be far faster. The molecule is a precursor, a co-reactant or a possible by-product of a cycle that deposits a conductor, and may never have been made. Formulas show which atoms are joined, and no multiple bonds.", "method": {"program": "The DFT code, in Gaussian basis sets, with all electrons and scalar relativity (X2C), but for the values that are marked as in plane waves.", "search": "The learned potential OrbMol-v2 searched each species' shapes, conformers and spins. It also ranked the breaking of every bond outside a ring, and the usual eliminations, in which an atom or group moves through a ring of up to six to another that then leaves. It sought the saddles of up to six with low products. DFT followed the loss of each ligand from a metal, and what the potential found likeliest of the rest. Retro-ene steps, those that break two bonds of a ring, and most within one alkyl group weren't searched.", "structures": "The lowest few forms of each low spin, and the saddles, were relaxed in PBE0-D3(BJ), which also gave the harmonic vibrations. That used x2c-TZVPPall on C and H, and the energies' basis on other atoms.", "energies": "Single points on those structures, each with a search for lower electronic states, in x2c-TZVPPall (quadruple zeta from K on) with added diffuse functions, and with no counterpoise correction. Open shells are unrestricted, and so is a singlet where that lowers it. Each species has the spin that is lowest in ωB97M-V, which is the main method, and a saddle has the molecule's. ωB97M(2) is a double hybrid, which can fail badly for a partly filled d shell.", "CCSD(T)": "On restricted Hartree–Fock orbitals, in x2c-TZVPPall, plus MP2's change on going to x2c-QZVPPall with added diffuse functions. Hf to Hg instead have cc-pwCVTZ-PP and cc-pwCVQZ-PP, with core potentials. The valence is correlated, with any shells just under it. It isn't extrapolated to a complete basis.", "plane_waves": "Four functionals that are used on metals' surfaces are shown for comparison, and enter no rate. They are PAW single points on the same structures and spins, with 10 Å or more between periodic images, and cutoffs centred on 510 or 570 eV. RPBE has no dispersion, and optB88-vdW is close kin to rev-vdW-DF2, so their agreement shows little.", "thermal_terms": "An ideal gas of rigid rotors with unscaled harmonic vibrations, in one conformer. The entropy of modes under about 100 cm⁻¹ is damped by Grimme's formula. All the methods share these terms, and the spin–orbit shift.", "charges_and_bond_orders": "Intrinsic charges come from the DFT code's own form of intrinsic atomic orbitals, and bond orders are Wiberg–Mayer indices in similar orbitals.", "rates": "A channel with a saddle has transition-state theory's rate, with no tunnelling. One without is a rough ceiling, as no path was calculated: the equilibrium constant, times the rate at which its products would rejoin at every collision of hard spheres 5 Å across. That ceiling and kT/h cap every channel. A barrier to rejoining, a change of spin or the need to line up can make the real rate lower by powers of ten. Each is then slowed to 100 Pa of N2 by Lindemann and Hinshelwood's formula, with strong collisions and harmonic states. They're forward rates alone, and an error of 10 kJ/mol changes one 8-fold at 300 °C. The shared entropies' error can be tenfold too, and isn't in the spread."}, "check_against_measurements": "On 36 measured main-group bond enthalpies (nearly all to H, halogens or alkyls, and none of them to Ga or In), ωB97M-V is off by a mean of 10 kJ/mol (3.1%), and passes the marks that were set beforehand. A check on 9 measured activation energies (of β-hydride elimination from alkyls of B, Al and Ga, and of the decay of SiH4, Si2H6 and GeH4) missed its marks, as only 5 gave a saddle in PBE0. With ωB97M-V added for such saddles, 9 of the same cases give one, and ωB97M-V is off by a mean of 10 kJ/mol (6.3%), and most on Si2H6, whose saddle lies under its products. Its changes between like molecules are 83% off, and too few are clear for a verdict. Those had too few cases like this molecule's fastest channel to check it. Against 5 measured rates of silanes' and aluminium alkyls' eliminations at high pressure, the rates were off by a mean factor of 18.1 in ωB97M-V, 19.8 in PBE0-D3(BJ) and 86.0 in r²SCAN-D4. As free-energy barriers, in ωB97M-V, 8 differences between them of over 0.2 eV (0.68 on average) were 29% off, and 100% had the right sign. So ωB97M-V missed our pass mark (tenfold, with differences under 50% off and 85% right in sign). No transition metal's rate was checked, nor the slowing at low pressure.", "searched": {"starts_of_the_molecule": 28, "channels_ranked_by_the_learned_potential": 6, "saddles_sought": 1, "saddles_that_it_found": 1}, "doubts": ["Some of these results are doubtful; see the notes after them."], "channels": [{"reaction": "Al(CH3)I2 → AlI2 + CH3", "how": "a ligand leaves the metal", "products_less_the_molecule": {"enthalpy_at_298_K_kJ_per_mol": {"ωB97M-V": 340.2, "PBE0-D3(BJ)": 319.1, "r²SCAN-D4": 305.1, "ωB97M(2)": 338.5, "CCSD(T)": 332.5}, "agreement": "They agree on its sign, and span 35 kJ/mol, or 10% of ωB97M-V's.", "the_same_in_plane_waves": {"rev-vdW-DF2": 311.7, "r²SCAN+rVV10": 305.9, "optB88-vdW": 308.5, "RPBE": 289.0}, "spin–orbit_shift_within_those_kJ_per_mol (self-consistent two-component PBE0's)": -1.3, "PBE0-D3(BJ)_entropy_at_298_K_and_1_bar_J_per_mol_K": 146}, "ceiling_on_the_forward_rate_at_300_°C": {"log10_per_s_in_100_Pa_of_N2": {"ωB97M-V": -13.5, "PBE0-D3(BJ)": -11.7, "r²SCAN-D4": -10.6, "ωB97M(2)": -13.4, "CCSD(T)": -12.9}, "in_ωB97M-V": {"at_high_pressure": {"log10_per_s": -13.2, "Arrhenius_energy_kJ_per_mol": 340, "log10_of_the_prefactor_per_s": 17.8}, "log10_of_the_share_of_10_Pa_of_this_reactant_that_this_step_alone_would_split_at_equilibrium": -9.6}}}, {"reaction": "Al(CH3)I2 → Al(CH3)I + I", "how": "a ligand leaves the metal", "products_less_the_molecule": {"enthalpy_at_298_K_kJ_per_mol": {"ωB97M-V": 336.7, "PBE0-D3(BJ)": 332.8, "r²SCAN-D4": 330.1, "ωB97M(2)": 344.4, "CCSD(T)": 342.8}, "agreement": "They agree on its sign, and span 14 kJ/mol, or 4% of ωB97M-V's.", "the_same_in_plane_waves": {"rev-vdW-DF2": 321.0, "r²SCAN+rVV10": 331.1, "optB88-vdW": 319.7, "RPBE": 300.3}, "spin–orbit_shift_within_those_kJ_per_mol (self-consistent two-component PBE0's)": -32.0, "PBE0-D3(BJ)_entropy_at_298_K_and_1_bar_J_per_mol_K": 131}, "ceiling_on_the_forward_rate_at_300_°C": {"log10_per_s_in_100_Pa_of_N2": {"ωB97M-V": -14.1, "PBE0-D3(BJ)": -13.8, "r²SCAN-D4": -13.5, "ωB97M(2)": -14.8, "CCSD(T)": -14.7}, "in_ωB97M-V": {"at_high_pressure": {"log10_per_s": -14.1, "Arrhenius_energy_kJ_per_mol": 336, "log10_of_the_prefactor_per_s": 16.6}, "log10_of_the_share_of_10_Pa_of_this_reactant_that_this_step_alone_would_split_at_equilibrium": -9.8}}}, {"reaction": "Al(CH3)I2 → AlI + CH3I", "how": "C and I join and leave the same Al", "products_less_the_molecule": {"enthalpy_at_298_K_kJ_per_mol": {"ωB97M-V": 251.8, "PBE0-D3(BJ)": 264.1, "r²SCAN-D4": 279.5, "ωB97M(2)": 254.9, "CCSD(T)": 257.6}, "agreement": "They agree on its sign, and span 28 kJ/mol, or 11% of ωB97M-V's.", "the_same_in_plane_waves": {"rev-vdW-DF2": 234.8, "r²SCAN+rVV10": 279.6, "optB88-vdW": 236.6, "RPBE": 227.6}, "spin–orbit_shift_within_those_kJ_per_mol (self-consistent two-component PBE0's)": -0.9, "PBE0-D3(BJ)_entropy_at_298_K_and_1_bar_J_per_mol_K": 126}, "saddle": {"notes": "It's the lowest of 16 tries with the learned potential, refined in PBE0-D3(BJ). It was followed downhill to both sides in PBE0-D3(BJ).", "over_the_molecule": {"enthalpy_at_298_K_kJ_per_mol": {"ωB97M-V": 386.4, "PBE0-D3(BJ)": 369.1, "r²SCAN-D4": 367.5, "ωB97M(2)": 392.0, "CCSD(T)": 384.1}, "agreement": "They agree on its sign, and span 24 kJ/mol, or 6% of ωB97M-V's.", "the_same_in_plane_waves": {"rev-vdW-DF2": 329.9, "r²SCAN+rVV10": 365.4, "optB88-vdW": 330.1, "RPBE": 334.9}, "spin–orbit_shift_within_those_kJ_per_mol (self-consistent two-component PBE0's)": -7.4, "PBE0-D3(BJ)_entropy_at_298_K_and_1_bar_J_per_mol_K": 4}, "in_PBE0-D3(BJ)": {"imaginary_wavenumber_cm⁻¹": 876, "breaking": [{"bond": "Al–C", "length_Å": 2.62, "PBE0_order": 0.39}, {"bond": "Al–I", "length_Å": 2.729, "PBE0_order": 0.76}], "forming": [{"bond": "C–I", "length_Å": 2.58, "PBE0_order": 0.56}], "atoms_Å": "Al 0.000 0.000 0.000; C 0.710 1.813 -1.753; H 0.909 2.496 -0.937; H -0.333 1.585 -1.962; H 1.275 2.018 -2.653; I 2.201 -0.285 -1.588; I -1.768 -1.393 -1.223"}}, "forward_rate_at_300_°C": {"log10_per_s_in_100_Pa_of_N2": {"ωB97M-V": -21.9, "PBE0-D3(BJ)": -20.4, "r²SCAN-D4": -20.2, "ωB97M(2)": -22.4, "CCSD(T)": -21.7}, "in_ωB97M-V": {"at_high_pressure": {"log10_per_s": -21.9, "Arrhenius_energy_kJ_per_mol": 391, "log10_of_the_prefactor_per_s": 13.7}, "log10_of_the_share_of_10_Pa_of_this_reactant_that_this_step_alone_would_split_at_equilibrium": -6.1}}}], "these_channels_together": {"conditions": "10 Pa of the vapour in 100 Pa of N2. In ωB97M-V at 300 °C the fastest is Al(CH3)I2 → AlI2 + CH3, which has only a ceiling. It's for single molecules, with no oligomer counted.", "fastest_of_them_at_300_°C": "the same in every method", "log10_of_the_ceiling_on_the_forward_rate_per_s": {"100 °C": {"ωB97M-V": -29.8, "PBE0-D3(BJ)": -27.0, "r²SCAN-D4": -25.0, "ωB97M(2)": -29.7, "CCSD(T)": -28.8}, "200 °C": {"ωB97M-V": -19.8, "PBE0-D3(BJ)": -17.6, "r²SCAN-D4": -16.2, "ωB97M(2)": -19.7, "CCSD(T)": -19.1}, "300 °C": {"ωB97M-V": -13.4, "PBE0-D3(BJ)": -11.7, "r²SCAN-D4": -10.6, "ωB97M(2)": -13.3, "CCSD(T)": -12.8}, "400 °C": {"ωB97M-V": -9.0, "PBE0-D3(BJ)": -7.8, "r²SCAN-D4": -6.9, "ωB97M(2)": -9.0, "CCSD(T)": -8.6}}, "spread_across_methods_in_powers_of_ten": {"100 °C": 4.8, "200 °C": 3.6, "300 °C": 2.8, "400 °C": 2.2}, "°C_at_which_the_ceiling_on_the_forward_rate_reaches_0.01_per_s": {"ωB97M-V": 690, "PBE0-D3(BJ)": 645, "r²SCAN-D4": 610, "ωB97M(2)": 690, "CCSD(T)": 680}, "°C_at_which_Al(CH3)I2 → AlI2 + CH3_alone_would_split_1%_of_10_Pa_of_its_reactant_at_equilibrium": {"ωB97M-V": "over 800", "PBE0-D3(BJ)": 780, "r²SCAN-D4": 730, "ωB97M(2)": "over 800", "CCSD(T)": "over 800"}}, "species": [{"species": "Al(CH3)I2", "spin_in_ωB97M-V": "singlet", "in_PBE0-D3(BJ)": {"ligands": [{"ligand": "CH3", "count": 1, "distances_Å": {"Al–C": [1.934]}, "summed_bond_order": 0.84, "intrinsic_charge_e": -0.33}, {"ligand": "I", "count": 2, "distances_Å": {"Al–I": [2.47]}, "summed_bond_order": 1.1, "intrinsic_charge_e": -0.19}], "centre's_charge_e": {"intrinsic": 0.72, "Bader": 2.2}, "dipole_moment_D": 1.68, "highest_filled_level_eV": -7.62, "orbital_gap_eV": 6.14, "zero_point_energy_kJ_per_mol": 98.5, "entropy_at_298_K_J_per_mol_K": 375, "atoms_Å": "Al 0.000 0.000 0.000; C -0.327 1.906 0.013; H -0.191 2.298 1.025; H -1.358 2.117 -0.280; H 0.351 2.437 -0.657; I 1.997 -0.977 -1.076; I -1.572 -1.562 1.092"}}, {"species": "AlI2", "spin_in_ωB97M-V": "doublet", "in_PBE0-D3(BJ)": {"ligands": [{"ligand": "I", "count": 2, "distances_Å": {"Al–I": [2.493]}, "summed_bond_order": 1.17, "intrinsic_charge_e": -0.17}], "centre's_charge_e": {"intrinsic": 0.34, "Bader": 1.42}, "atoms_Å": "Al 0.000 0.000 0.000; I 1.438 1.149 1.682; I 0.292 -2.440 -0.414"}}, {"species": "CH3", "spin_in_ωB97M-V": "doublet", "in_PBE0-D3(BJ)": {"bond_lengths_Å": {"C–H": [1.08]}, "atoms_Å": "C 0.000 0.000 0.000; H 0.208 0.568 0.894; H -0.318 -1.029 0.076; H 0.110 0.460 -0.970"}}, {"species": "Al(CH3)I", "spin_in_ωB97M-V": "doublet", "in_PBE0-D3(BJ)": {"ligands": [{"ligand": "CH3", "count": 1, "distances_Å": {"Al–C": [1.963]}, "summed_bond_order": 0.88, "intrinsic_charge_e": -0.34}, {"ligand": "I", "count": 1, "distances_Å": {"Al–I": [2.511]}, "summed_bond_order": 1.15, "intrinsic_charge_e": -0.22}], "centre's_charge_e": {"intrinsic": 0.56, "Bader": 1.45}, "atoms_Å": "Al 0.000 0.000 0.000; C -0.707 -0.565 1.742; H 0.005 -0.428 2.556; H -0.984 -1.622 1.685; H -1.613 0.008 1.961; I -1.545 -0.248 -1.964"}}, {"species": "I", "spin_in_ωB97M-V": "doublet"}, {"species": "AlI", "spin_in_ωB97M-V": "singlet", "in_PBE0-D3(BJ)": {"ligands": [{"ligand": "I", "count": 1, "distances_Å": {"Al–I": [2.556]}, "summed_bond_order": 1.24, "intrinsic_charge_e": -0.24}], "centre's_charge_e": {"intrinsic": 0.24, "Bader": 0.77}, "atoms_Å": "Al 0.000 0.000 0.000; I -1.262 1.997 -0.976"}}, {"species": "CH3I", "spin_in_ωB97M-V": "singlet", "in_PBE0-D3(BJ)": {"bond_lengths_Å": {"C–H": [1.08], "C–I": [2.13]}, "atoms_Å": "C 0.000 0.000 0.000; H 0.431 0.992 0.086; H -1.000 0.042 -0.417; H 0.640 -0.656 -0.580; I -0.151 -0.813 1.962"}}], "relaxed_again_in_plane_waves": {"method": "From the same search, relaxed in rev-vdW-DF2 with the spin held, and with vibrations by finite differences. Its entropy is harmonic, at 1 bar, with softer modes raised to 50 cm⁻¹.", "species": [{"species": "Al(CH3)I2", "in_rev-vdW-DF2": {"spin": "singlet", "entropy_at_298_K_J_per_mol_K": 381, "wavenumbers_cm⁻¹_(imaginary_as_negative)": "-19 72 123 150 242 387 641 652 693 1182 1398 1398 2944 3017 3040"}}]}, "notes_on_the_results": {"doubts": ["The DFT code warned of the saddle of Al(CH3)I2 → AlI + CH3I in ωB97M-V (changed spin), so that method's value is less sure.", "The DFT code warned of the saddle of Al(CH3)I2 → AlI + CH3I in ωB97M(2) (changed spin), so that method's value is less sure.", "The DFT code warned of the saddle of Al(CH3)I2 → AlI + CH3I in r²SCAN-D4 (changed spin), so that method's value is less sure."]}, "run_times": ["search over shapes, conformers and spins, with the learned potential OrbMol-v2, 6 runs (2 to 7 atoms): 11 to 27 s each on 4 vCPUs (AMD EPYC, Intel Xeon).", "rev-vdW-DF2 relaxations and vibrations in plane waves, in the DFT code (7 atoms): 557 s on 8 vCPUs (AMD EPYC).", "single points in four functionals in plane waves, in the DFT code, 9 runs (1 to 7 atoms): 67 to 398 s each on 8 vCPUs (AMD EPYC).", "PBE0-D3(BJ) relaxations and vibrations, in the DFT code, 7 runs (1 to 7 atoms): 8 to 310 s each on 4 vCPUs (AMD EPYC).", "single points in four functionals, with PBE0's charges and bond orders, in the DFT code, 8 runs (1 to 7 atoms): 8 to 278 s each on 4 vCPUs (AMD EPYC).", "survey of the ways to fall apart, with the learned potential OrbMol-v2 (7 atoms): 28 s on 4 vCPUs (Intel Xeon).", "PBE0 single points without and with spin–orbit coupling, in the DFT code, 8 runs (1 to 7 atoms): 3 to 101 s each on 4 vCPUs (AMD EPYC).", "CCSD(T) in a triple-zeta basis, and MP2 in a quadruple-zeta one, in the DFT code, 2 runs (7 atoms): 17 to 33 s each on 16 vCPUs (AMD EPYC).", "CCSD(T) in a triple-zeta basis, and MP2 in a quadruple-zeta one, in the DFT code, 3 runs (3 to 6 atoms): 8 to 44 s each on 8 vCPUs (AMD EPYC).", "CCSD(T) in a triple-zeta basis, and MP2 in a quadruple-zeta one, in the DFT code, 3 runs (1 to 4 atoms): 4 to 6 s each on 4 vCPUs (AMD EPYC).", "search for a saddle point, with the learned potential OrbMol-v2 (7 atoms): 54 s on 4 vCPUs (Intel Xeon).", "PBE0-D3(BJ) saddle search and vibrations, in the DFT code (7 atoms): 1,150 s on 4 vCPUs (AMD EPYC)."]}